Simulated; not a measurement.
{"formula": "PtBi2Te", "space_group": "R-3m", "property": "orbital make-up of the electronic states", "method": {"name": "r²SCAN+rVV10, with Löwdin's projections of the states", "program": "our DFT code", "known_error": "In our tests on 61 crystals, our DFT code and VASP agreed within 0.05 eV on a centre and 1 point on a share nine times in ten, but another choice of orbitals often changes a share by 10 to 60% of itself, and typically moves a centre by 0.1 eV, or by 0.3 for an early metal's d and 0.7 for a metal's p."}, "notes": ["Our DFT code projects the states on free atoms' orbitals, made orthogonal by Löwdin's method, and our own script averages over energy, so counts and shares are approximate.", "A shell's centre is the mean energy of the middle 80% of its filled states, over all its element's atoms, and its marks are the means around their 10% and 90% points. Its count includes its share of the bonds, so a formally empty shell has one too.", "Energies are from the Fermi level, and states are counted down to −12 eV, or −17 for Bi 6s, Bi 6p, Te 5s and Te 5p. A shell may have gaps between its marks, so its centre is a mean and needn't be a level. Weight in a distant band can pull a mark far out, and the centre too.", "Densities of states are of both spins, and are converged to about 5%, except beside narrow peaks and in dips. Those at the Fermi level are averaged over about 0.1 eV, so beside a steep edge they take in its tail.", "The rest of the states lies in shells that aren't named, such as most elements' outer s, or in no orbital, as between the atoms. Most metals' empty p shells aren't projected on, so their neighbours' counts and shares take in part of that weight.", "These states are calculated without spin–orbit coupling, which would split Bi 6p, Pt 5d and Te 5p."], "values": {"filled_shells": {"Pt 5d": {"electrons_per_atom": 9.1, "centre_eV": -3.24, "lower_mark_eV": -4.6, "upper_mark_eV": -1.9}, "Bi 6s": {"electrons_per_atom": 1.9, "centre_eV": -10.98, "lower_mark_eV": -12.6, "upper_mark_eV": -4.7}, "Bi 6p": {"electrons_per_atom": 2.9, "centre_eV": -3.51, "lower_mark_eV": -7.0, "upper_mark_eV": -0.7}, "Te 5s": {"electrons_per_atom": 1.9, "centre_eV": -11.14, "lower_mark_eV": -12.9, "upper_mark_eV": -7.6}, "Te 5p": {"electrons_per_atom": 4.2, "centre_eV": -2.68, "lower_mark_eV": -5.9, "upper_mark_eV": -0.8}}, "states_at_the_fermi_level_per_eV_per_atom": 0.48, "mean_states_per_eV_per_atom_in_ranges_from_the_fermi_level": {"−1.5 to 0 eV": 0.51, "−0.3 to 0 eV": 0.46, "0 to 0.3 eV": 0.51, "0 to 1.5 eV": 0.54}, "shares_at_the_fermi_level_percent": {"Bi 6p": 54, "Te 5p": 23, "Pt 5d": 11, "Bi 6s": 3, "Te 5s": 2, "the rest": 6}, "states_at_the_fermi_level_per_eV_per_atom_of_its_element": {"Pt 5d": 0.22, "Bi 6s": 0.03, "Bi 6p": 0.52, "Te 5s": 0.03, "Te 5p": 0.45}}, "structure": {"cell": {"a": 4.159, "c": 21.832}, "sites": [["Pt", "3a", 0, 0, 0], ["Bi", "6c", 0, 0, 0.266], ["Te", "3b", 0, 0, 0.5]], "relaxed_in": "r²SCAN+rVV10", "starting_structure": "a calculated one from the Alexandria database"}, "ground_state": {"method": "r²SCAN+rVV10", "program": "our DFT code", "energy_above_hull_meV_per_atom": 116, "magnetic_order": "none"}, "notes_on_the_results": {"notes": ["Within 1.5 eV of the Fermi level the density of states, per eV and atom and averaged over about 0.1 eV, is highest (0.73) at −1.40 eV. Within 1.5 eV of the Fermi level it is lowest (0.40) at the upper end of that range."]}, "run_times": {"this_property": ["Our DFT code, r²SCAN+rVV10 single point with density of states (4 atoms, 10×10×10 k-mesh, 19×19×19 k-mesh for the density of states): 31 s on 16 vCPUs (Intel Xeon)."]}}